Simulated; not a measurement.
{"formula": "Ce2Cu2Cd", "space_group": "C2/m", "property": "electric field gradients and quadrupole couplings", "method": {"name": "r²SCAN", "program": "dft", "known_error": "In our tests on 74 crystals, none a known magnet or with a U, 83 quadrupole couplings lay typically 10% from the measured ones, but small ones can be far off, and in four salts with nearly degenerate d orbitals Fe's Mössbauer splittings were mostly 1.6 to 3 times too large."}, "notes": ["The gradients are for atoms at rest. Vzz is the tensor's principal value of largest size. A coupling is the size of eQVzz/h, for the isotope's tabulated quadrupole moment Q (Stone, IAEA, INDC(NDS)-0833, 2021). A site's number counts its element's sites in the structure's order.", "Spin–orbit coupling is left out, which can move the gradients at and beside Ce. In our tests it moved some heavy elements' by next to nothing, and Bi's in Bi₂Se₃ by over half.", "The remaining notes are on the crystal's structure and ground state.", "r²SCAN leaves the 4f electron of trivalent Ce at the Fermi level, which can make an insulator a metal. A partly filled 4f shell has several states in r²SCAN, and a calculation can end in one that is up to 0.1 eV per atom above the lowest.", "r²SCAN can give a metal moments that are too large, or that the real one lacks, and can choose the wrong order."], "caution": "Some of these results are doubtful; see the notes after them.", "values": {"sites": {"Ce1": {"Vzz_1e21_V_per_m2": null}, "Ce2": {"Vzz_1e21_V_per_m2": null}, "Cu": {"Vzz_1e21_V_per_m2": 6.07, "asymmetry": 0.31, "Vzz_axis": "along b", "isotope": "63Cu", "quadrupole_coupling_size_MHz": 32.3, "highest_NQR_line_MHz": 16.4}, "Cd": {"Vzz_1e21_V_per_m2": -8.88, "asymmetry": 0.6}}}, "structure": {"cell": {"a": 8.616, "b": 7.47, "c": 7.546, "beta": 106.7}, "sites": [["Ce", "4i", 0.1803, 0, 0.7342], ["Ce", "4i", 0.3139, 0, 0.2653], ["Cu", "8j", 0.1015, 0.2537, 0.4066], ["Cd", "4g", 0, 0.2564, 0]], "relaxed_in": "r²SCAN", "starting_structure": "a calculated one from the Materials Project"}, "ground_state": {"method": "r²SCAN", "program": "dft", "energy_above_hull_meV_per_atom": 0, "magnetic_order": "antiferromagnetic"}, "notes_on_the_results": {"notes": ["In 10²¹ V/m², Vzz comes out as +4.72 (asymmetry 0.45) at Ce1 and +4.67 (asymmetry 0.45) at Ce2. That isn't given as a value, since the f shell may be partly filled, and this calculation can't be relied on for which of its orbitals are filled.", "By Löwdin's projections, Cu's d orbitals hold 9.69 electrons, and dxy + dx²−y² − (dxz + dyz)/2 − dz² is 0.00, with z along the axis of Vzz. These counts move charge from anions to cations, so they compare only between sites with like neighbours, and to about 0.03 electron. A positive imbalance makes Vzz more positive, but uneven p orbitals, which aren't counted, often outweigh it.", "At Cd, a coarser mesh of k-points may change the gradient by up to a quarter, or by 0.04 × 10²¹ V/m² where it is small.", "The gradients are those of the magnetic state, whose order, uneven filling of the orbitals or slight distortion can give a site a gradient or an asymmetry that the structure's symmetry forbids. Where it makes a site's atoms differ, the largest is given. Vzz runs from +5.61 to +6.07 at Cu. An NQR line leaves out the hyperfine field of that order, which would split it.", "The remaining notes are on the crystal's structure and ground state.", "In its magnetic order, a distortion shifts atoms by up to 0.02 Å, which is averaged out in the structure that is given."]}, "run_times": {"this_property": ["r²SCAN single point with electric field gradients, with its SCF unconverged, 2 runs (20 atoms, 440 k-points, spin-polarised): 14 to 29 min each on 32 vCPUs (AMD EPYC).", "r²SCAN single point with electric field gradients, with its SCF unconverged, 2 runs (20 atoms, 216 k-points, spin-polarised): 12 to 23 min each on 16 vCPUs (AMD EPYC).", "r²SCAN single point with electric field gradients, 2 runs (20 atoms, spin-polarised): 89 min (216 k-points) and 4.8 h (440 k-points) on 32 vCPUs (Intel Xeon).", "r²SCAN single point, with its SCF unconverged (20 atoms, 240 k-points, spin-polarised): 12 min on 16 vCPUs (AMD EPYC).", "r²SCAN single point (20 atoms, 240 k-points, spin-polarised): 82 min on 32 vCPUs (Intel Xeon).", "Together these used 282 vCPU-hours."]}}